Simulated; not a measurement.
{"formula": "HfO2", "space_group": "Pca2_1", "property": "point defect", "of": {"defect": "S on O's site", "site": ["O", "4a", 0.133, 0.43, 0.3602]}, "method": {"name": "r²SCAN supercell at one k-point, searched from several starting structures in PBEsol, corrected for its size, and set against HSE06's band edges, with the energies of the states that are stable or nearly so from a larger supercell of 192 atoms", "program": "VASP 6.6.1, with our DFT code for the band edges and the permittivity, and pydefect 0.10.1 for the correction", "known_error": "This sort of defect wasn't checked systematically, but donors' levels deeper than 0.1 eV were 0.4 eV from measured ones on average, and anion vacancies' 0.6 eV; formation energies were 0.5 eV off for Schottky and Frenkel pairs, nearly all in halides, and a like calculation of neutral oxygen vacancies was 0.8 eV off; those tests had no larger supercell."}, "notes": ["The remaining notes are on the crystal's structure and ground state.", "The gap in r²SCAN is typically 20 to 30% too narrow, by our tests."], "caution": "Some of these results are doubtful; see the notes after them.", "values": {"host_band_gap_eV": 6.08, "stable_charges": [4, 2, 0], "further_charges_may_be_stable": true, "transition_levels": [{"charges": "+4/+2", "above_valence_band_eV": 1.09, "below_conduction_band_eV": 4.99}, {"charges": "+2/0", "above_valence_band_eV": 1.83, "below_conduction_band_eV": 4.25}], "formation_energy_with_fermi_level_at_valence_band_top_eV": {"+4": -3.63, "+3": -1.88, "+2": -1.45, "+1": 0.64, "0": 2.21}, "formation_energy_with_fermi_level_in_mid_gap_eV": 2.21, "growth_for_these_energies": {"favours_the_defect": "most", "chemical_potentials_from_elements_at_0_K_eV": {"S": 0.0, "O": -2.92}, "in_equilibrium_with": ["solid HfOS from the Materials Project"]}, "capture_of_a_carrier": {"charge_before": 2, "captures": "electron", "zero_phonon_line_eV": 3.99, "relaxation_energy_eV": 2.84, "mean_phonon_energy_meV": 47, "huang_rhys_factor": 60.8, "classical_barrier_to_nonradiative_capture_eV": 0.12, "emission_peak_if_radiative_eV": 1.15, "emission_width_at_300_K_eV": 1.01}}, "structure": {"cell": {"a": 5.247, "b": 5.031, "c": 5.06}, "sites": [["Hf", "4a", 0.0325, 0.233, 0], ["O", "4a", 0.133, 0.43, 0.3602], ["O", "4a", 0.2321, 0.9611, 0.7499]], "relaxed_in": "r²SCAN", "starting_structure": "a calculated one from the Materials Project"}, "ground_state": {"method": "r²SCAN", "program": "our DFT code", "energy_above_hull_meV_per_atom": 20, "magnetic_order": "none"}, "notes_on_the_results": {"notes": ["Charges from +4 to −4 were calculated, in a supercell of 96 atoms whose images lie 10.5 Å apart. There, at one mean-value k-point, away from Γ, VASP relaxed 114 defect structures with PBEsol, and then, with r²SCAN, the best at each charge that the defect held. A relaxation stops, often at its first step in the second functional, once it is predicted to gain under 4 meV more in the first or 8 meV in the second, and that gain is counted. One that runs out of steps may have up to 50 meV left. The size correction (after Kumagai and Oba) uses a static permittivity of 19 to 24 by axis. Each of two sites of O had its own search through the charges. The numbers here are for the site O1, on which the defect costs least in r²SCAN, to within 0.1 eV, in mid-gap.", "Aligned by the mean electrostatic potential, HSE06's valence-band top lies 0.71 eV below r²SCAN's, and its conduction-band bottom 0.47 eV above r²SCAN's, whose gap is 4.90 eV with the supercell's settings. These values leave out spin–orbit coupling, which narrows the ground state's gap by 0.05 eV. Unless it is said below, a deep level stays put while those edges move, so its depth changes by that edge's shift.", "With r²SCAN, VASP also relaxed the states that are stable or nearly so in a larger supercell, of 192 atoms whose images lie 14.3 Å apart, and corrected them likewise. That changed their energies by +0.22 eV at +4, 0.00 eV at +3, −0.04 eV at +2, +0.01 eV at +1, +0.01 eV at 0, +0.01 eV at −1, +0.05 eV at −2, +0.01 eV at −3 and +0.18 eV at −4. The results include those changes, while the structures, the relaxation that follows a capture and any other state's energy are the first cell's. Counting from the valence-band top, the first cell alone gave (+4/+2) at 1.22 eV; (+2/0) at 1.81 eV; (0/−2) at 5.36 eV; (−2/−4) at 5.66 eV. Not all of that is settled. A still larger cell might move (+4/+2) by up to as much again, either way.", "The level (+4/+2) takes more than one electron at once (negative U), and there the charge +3 lies 0.66 eV higher. The level (+2/0) takes more than one electron at once (negative U), and there the charge +1 lies 0.26 eV higher.", "At a charge of 0, it has 3 Hf at 2.34 to 2.47 Å and 5 O at 2.60 to 2.84 Å, where O had 3 Hf at 2.03 to 2.14 Å and 5 O at 2.53 to 2.97 Å, and lies 0.4 Å off the site. At a charge of +2, it has 1 O at 1.70 Å, where O had 3 Hf at 2.03 to 2.14 Å (of which 3 Hf are now 2.40 to 2.52 Å away), and one O atom has moved 0.8 Å towards the defect's site. At a charge of −2, it has 3 Hf at 2.40 to 2.48 Å and 6 O at 2.65 to 2.92 Å, where O had 3 Hf at 2.03 to 2.14 Å and 6 O at 2.53 to 2.97 Å, and lies 0.3 Å off the site. At a charge of +4, it has 2 O at 1.62 Å, where O had 3 Hf at 2.03 to 2.14 Å (of which 3 Hf are now 2.41 to 3.61 Å away), and lies 1.4 Å off the site. At a charge of −4, it has 3 Hf at 2.38 to 2.54 Å and 5 O at 2.66 to 2.90 Å, where O had 3 Hf at 2.03 to 2.14 Å and 5 O at 2.53 to 2.97 Å, and lies 0.4 Å off the site.", "At a charge of +2 the defect can capture an electron from the conduction-band bottom, which frees 3.99 eV. The atoms then move, by 6.6 amu^½ Å in mass-weighted distance, and give 2.84 eV to phonons, so the emission peaks at 1.15 eV. Of that relaxation, 0.30 eV is the correction for the cell's size, mostly for the ions' polarisation beyond it. The motion and its forces are only those within the cell. By the forces that set off that motion, the phonons' mean energy is 47 meV, and so the Huang–Rhys factor is 61. That makes the band 0.86 eV wide at half its height in the cold, and 1.01 eV at 300 K. The two states' parabolas cross 0.12 eV up, which is the classical barrier to capture without light. Any error in HSE06's gap passes into these energies. This capture is at the level (+2/+1), 2.09 eV above the valence-band top and 3.99 eV below the conduction-band bottom. That isn't among the levels above, since the state at a charge of +1 misses being stable by 0.26 eV where it comes nearest. In that state, with one unpaired electron and 48% of the atoms' spin on one S, it has 3 Hf at 2.36 to 2.49 Å and 6 O at 2.53 to 2.86 Å, where O had 3 Hf at 2.03 to 2.14 Å and 6 O at 2.53 to 2.97 Å, and lies 0.3 Å off the site. Stiff modes rule the phonons' mean energy, so the Huang–Rhys factor is a lower bound. The electron is taken from its band's edge, though by this method it first traps itself in this crystal, by 0.36 eV, which would lower the zero-phonon line by as much. In our tests in GaN, this method's emission peaks were 0.15 to 0.9 eV too low.", "The levels on the other site are only for information, and are from r²SCAN's energies in the first supercell, counted from HSE06's valence-band top. On O2 it costs 0.63 eV more in mid-gap, and has (+4/+2) at 1.63 eV; (+2/0) at 1.84 eV; (0/−2) at 5.24 eV; (−2/−4) at 5.44 eV.", "At a charge of −2, but for the move of the conduction-band bottom to HSE06's, electrons are bound hardly more deeply than in the perfect crystal, if at all, and may lie on the host. So that charge isn't counted. At a charge of −4, but for the move of the conduction-band bottom to HSE06's, electrons are bound hardly more deeply than in the perfect crystal, if at all, and may lie on the host. So that charge isn't counted. Whether a charge more negative than 0 is stable isn't known, since that turns on an energy that this method can't give.", "These numbers aren't settled, and are only for information. With the Fermi level at the valence-band top, the formation energy came out at 7.71 eV at a charge of −1, 12.98 eV at −2, 19.17 eV at −3 and 24.42 eV at −4. Counted from the valence-band top, the runs put the level (0/−2) at 5.38 eV and the level (−2/−4) at 5.72 eV.", "O₂ is taken as no richer than at 1000 K and 1 bar, and all else is at 0 K. With the Fermi level less than 0.91 eV above the valence-band top its energy is below zero, so it would form until it had pushed the Fermi level back.", "The size correction reaches 1.8 eV in the first supercell, so the energy at a charge of +4 is less sure. No charge more positive than +4 was calculated, though it may reach one, so a level may be missing, and the formation energy too high. An electron that might trap itself beside it wasn't sought. Only the nearest neighbours are listed, so longer bonds may be left out. An element's sites are numbered in the order in which the structure lists them. HSE06 often makes so wide a gap too narrow, by a few tenths of an eV or, in the widest, by over 2 eV, so levels may lie further from one edge or both than is given, and one just inside the true gap may be missed. The edges' error also passes into the formation energies of charged states, and of those with a shallow or localised carrier.", "The remaining notes are on the crystal's structure and ground state.", "The crystal lies 20 meV per atom above another structure of this formula, a measured one (COD 1528988) in space group P2_1/c."]}, "run_times": {"this_property": ["Our DFT code, r²SCAN single point (12 atoms, 96 k-points): 13 s on 4 vCPUs (AMD EPYC).", "Our DFT code, HSE06 single point with band energies (12 atoms, 36 k-points, bands at 10 k-points): 60 s on 16 vCPUs (AMD EPYC).", "Our DFT code, r²SCAN single point with band energies (12 atoms, 128 k-points, bands at 4 k-points): 17 s on 4 vCPUs (AMD EPYC).", "Our DFT code, r²SCAN DFPT Γ-point phonons, permittivity and Born charges with their ground state (12 atoms, 96 k-points, further k-points of its own for the field's response): 32 s on 16 vCPUs (AMD EPYC).", "pydefect, finite-size charge corrections, 145 runs: 1 to 6 s each on 4 vCPUs, summing to 5.1 min.", "Its runs, timed or not, include those on the perfect crystal, and any on an element, but not those behind its hull of competing phases."]}}